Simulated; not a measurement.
{"material": "amorphous Hf₅₁Sc₄₉ oxide", "family": "amorphous high-κ oxides", "design": {"base": "Hf", "second": "Sc", "second_percent": 49, "third": null, "third_percent": 0, "fourth": null, "fourth_percent": 0, "nitrogen": 0}, "nominal_atomic_percent": {"Hf": 18.51, "O": 63.7, "Sc": 17.79}, "method": "One cell of this glass, which learned potentials quenched from the melt and DFT then relaxed. One cell's values scatter about the glass's. Springs kept the hot anions from pairing. So fast a quench leaves more disorder than a real glass has, and the composition may really crystallise or unmix. VASP then calculated the cells in r²SCAN+rVV10 at one k-point, without spin. A cell counts as relaxed if no force is over 0.15 eV/Å. A learned potential proposes how the ions follow a strain or a field, and directions in which it slides are pinned. That can leave one cell's modulus a fifth too high. The moduli are Voigt's averages, an upper bound. Neighbours are counted within 1.32 times the cation's usual distance to its three nearest anions, and their means are over the cations. The mean bond length averages each kind of bond's median. The formation energy is from the elements' crystals and molecules, whose runs had their own cutoff and k-meshes, with no correction. The electrons' responses are plain r²SCAN's. The spectrum is of independent electrons on a finer mesh, with the empty bands raised by HSE06's shift. Tauc's line is fitted where α is 30,000 to 200,000 per cm, and no gap is given where it ends well below the cells' lowest transitions. The index is at 633 nm, from ε∞ in a finite field, with that spectrum's dispersion.", "check_against_measurements": {"summary": "Against measurements on dense films and bulk glasses of oxides and oxynitrides, this method's mean error, and its root-mean-square error in a change, were: density 1% low and 5% (45 cases); Young's modulus 18% low and 21% (29 cases); index 1% high and 3% (34 cases); dielectric constant κ 3% low and 37% (76 cases); Tauc gap 13% low and 23% (31 cases, and 1 with no value). Over amorphous materials of all sorts, they were 1% high and 2% for 50 bond lengths, and 1% high and 13% for 53 coordination numbers. No formation energy or thermal conductivity was compared.", "properties": {"density": {"bar": "met", "least_change_taken_as_resolved": "12%"}, "Young's modulus": {"bar": "missed, with an error in a change of 21% (23% among films), against a bar of 11% and 64% for predicting no change", "least_change_taken_as_resolved": "26%"}, "refractive index": {"bar": "missed, with an error in a change of 4.1% among films, against a bar of 3.5% and 19% for predicting no change", "least_change_taken_as_resolved": "7%"}, "dielectric constant κ": {"bar": "missed, with an error in a change of 37% (45% among films), against a bar of 15% and 90% for predicting no change", "least_change_taken_as_resolved": "57%"}, "Tauc gap": {"bar": "missed, with an error in a change of 23%, against a bar of 9% and 39% for predicting no change", "least_change_taken_as_resolved": "26%"}, "mean bond length": {"bar": "missed, with an error in a change of 2.7% among films, against a bar of 2% and 22% for predicting no change", "least_change_taken_as_resolved": "4%"}, "mean coordination number": {"bar": "missed, with an error in a change of 13% (15% among films), against a bar of 10% and 69% for predicting no change", "least_change_taken_as_resolved": "17%"}}}, "atoms_in_the_cell": {"Hf": 18, "O": 63, "Sc": 18}, "density_g_per_cm3": 6.79, "youngs_modulus_gpa": 125.735, "mean_coordination": 6.0, "mean_bond_length_angstrom": 2.1, "formation_energy_ev_per_atom": -3.762, "bulk_modulus_gpa": 129.324, "shear_modulus_gpa": 46.988, "failures": [], "structure_from_the_learned_potential": {"cubic_cell_side_angstrom": 10.721, "positions_angstrom": {"Hf": [[0.256, 6.82, 10.234], [6.586, 8.033, 4.703], [5.193, 2.892, 1.104], [3.276, 9.756, 5.449], [7.667, 3.885, 3.721], [1.738, 6.775, 5.295], [4.059, 2.188, 7.066], [5.973, 0.908, 4.155], [4.851, 0.077, 10.039], [0.249, 1.699, 3.424], [9.345, 6.432, 4.673], [0.011, 10.038, 0.544], [1.815, 2.599, 0.289], [3.739, 7.842, 8.086], [0.904, 1.634, 6.479], [4.562, 5.134, 5.925], [4.627, 6.088, 3.056], [10.388, 8.988, 7.132]], "O": [[2.384, 6.592, 9.091], [0.546, 3.966, 0.852], [10.7, 5.266, 8.875], [4.004, 4.418, 1.85], [5.906, 4.779, 4.151], [0.968, 8.824, 10.043], [10.453, 9.192, 5.125], [4.614, 1.919, 2.958], [4.531, 9.743, 1.065], [4.874, 6.908, 9.967], [3.688, 1.551, 0.407], [2.152, 8.327, 6.749], [2.172, 2.835, 7.58], [6.988, 3.121, 1.979], [7.53, 6.768, 8.756], [10.278, 8.284, 1.462], [6.316, 7.282, 2.698], [3.524, 9.396, 9.373], [2.665, 5.521, 6.618], [6.269, 9.682, 9.126], [7.839, 1.404, 7.879], [8.981, 10.579, 10.422], [7.32, 2.319, 4.922], [8.469, 9.474, 7.4], [3.954, 7.192, 1.59], [7.04, 9.956, 5.195], [10.168, 10.692, 2.564], [4.822, 7.026, 4.862], [6.339, 1.329, 0.211], [0.185, 0.093, 7.701], [5.326, 0.945, 6.051], [2.704, 0.615, 6.554], [4.765, 9.13, 6.716], [8.492, 8.172, 3.714], [1.846, 9.819, 1.616], [10.555, 6.687, 6.346], [0.388, 6.827, 3.788], [1.851, 0.114, 4.029], [5.134, 3.934, 7.492], [8.683, 2.634, 10.394], [1.752, 6.697, 0.803], [7.535, 8.313, 0.492], [5.159, 1.432, 8.588], [10.251, 2.663, 7.554], [0.6, 1.179, 10.379], [9.395, 2.682, 2.585], [7.702, 6.91, 5.832], [9.296, 6.031, 0.341], [9.945, 1.205, 5.127], [5.048, 6.493, 7.374], [5.781, 4.049, 10.279], [8.927, 4.502, 5.327], [8.687, 5.468, 2.879], [7.444, 0.318, 2.887], [1.958, 2.106, 2.277], [1.27, 2.846, 4.759], [4.555, 10.133, 3.89], [2.747, 4.007, 9.927], [2.47, 8.293, 4.202], [7.774, 4.196, 8.013], [2.995, 5.403, 4.135], [3.986, 3.214, 5.325], [9.871, 7.757, 8.701]], "Sc": [[6.044, 5.511, 8.778], [0.785, 8.933, 3.299], [1.781, 4.727, 8.264], [9.388, 4.14, 0.987], [9.669, 1.301, 9.008], [9.052, 5.891, 7.831], [6.553, 10.482, 7.232], [5.648, 8.076, 0.855], [3.293, 0.297, 2.454], [8.106, 1.295, 1.257], [2.953, 3.382, 3.687], [6.88, 2.655, 9.188], [2.711, 8.532, 0.384], [8.518, 2.873, 6.56], [8.016, 8.629, 9.286], [8.561, 7.291, 1.79], [3.351, 5.714, 0.116], [8.873, 10.244, 4.254]]}}, "structure_relaxed_by_dft": {"cubic_cell_side_angstrom": 10.715, "positions_angstrom": {"Hf": [[0.255, 6.818, 10.247], [6.553, 8.051, 4.692], [5.195, 2.889, 1.11], [3.256, 9.745, 5.437], [7.664, 3.884, 3.714], [1.729, 6.764, 5.276], [4.06, 2.195, 7.059], [5.971, 0.904, 4.165], [4.843, 0.09, 10.034], [0.25, 1.698, 3.423], [9.314, 6.44, 4.685], [0.025, 10.044, 0.546], [1.815, 2.594, 0.284], [3.748, 7.843, 8.075], [0.914, 1.631, 6.481], [4.571, 5.132, 5.915], [4.611, 6.092, 3.053], [10.413, 8.964, 7.139]], "O": [[2.376, 6.6, 9.087], [0.543, 3.944, 0.878], [10.697, 5.252, 8.894], [4.009, 4.421, 1.846], [5.892, 4.776, 4.132], [0.974, 8.824, 10.038], [10.463, 9.18, 5.127], [4.619, 1.913, 2.956], [4.527, 9.751, 1.071], [4.868, 6.924, 9.939], [3.68, 1.557, 0.405], [2.145, 8.327, 6.737], [2.173, 2.837, 7.582], [6.996, 3.13, 1.962], [7.533, 6.767, 8.747], [10.276, 8.276, 1.451], [6.299, 7.291, 2.701], [3.524, 9.396, 9.367], [2.669, 5.528, 6.606], [6.263, 9.678, 9.128], [7.829, 1.405, 7.872], [8.977, 10.558, 10.406], [7.317, 2.317, 4.916], [8.487, 9.481, 7.395], [3.962, 7.19, 1.566], [7.041, 9.971, 5.197], [10.173, 10.68, 2.565], [4.798, 7.022, 4.863], [6.334, 1.327, 0.21], [0.198, 0.087, 7.698], [5.326, 0.949, 6.057], [2.711, 0.618, 6.548], [4.767, 9.115, 6.7], [8.482, 8.188, 3.725], [1.847, 9.813, 1.611], [10.543, 6.682, 6.35], [0.366, 6.819, 3.781], [1.865, 0.108, 4.029], [5.138, 3.933, 7.487], [8.675, 2.619, 10.382], [1.757, 6.687, 0.813], [7.536, 8.302, 0.492], [5.155, 1.44, 8.586], [10.242, 2.653, 7.551], [0.593, 1.179, 10.374], [9.383, 2.682, 2.6], [7.653, 6.904, 5.815], [9.285, 6.019, 0.354], [9.946, 1.197, 5.128], [5.043, 6.484, 7.368], [5.765, 4.052, 10.275], [8.912, 4.503, 5.334], [8.665, 5.479, 2.896], [7.446, 0.323, 2.888], [1.956, 2.094, 2.274], [1.282, 2.835, 4.759], [4.562, 10.106, 3.894], [2.74, 4.017, 9.922], [2.461, 8.278, 4.181], [7.769, 4.191, 8.015], [2.979, 5.398, 4.122], [3.986, 3.215, 5.317], [9.871, 7.746, 8.709]], "Sc": [[6.042, 5.512, 8.773], [0.767, 8.898, 3.279], [1.782, 4.735, 8.251], [9.377, 4.122, 0.983], [9.661, 1.28, 8.988], [9.051, 5.867, 7.848], [6.555, 10.481, 7.239], [5.648, 8.082, 0.846], [3.299, 0.286, 2.452], [8.095, 1.275, 1.247], [2.955, 3.378, 3.676], [6.876, 2.659, 9.184], [2.719, 8.527, 0.379], [8.515, 2.864, 6.547], [8.024, 8.632, 9.282], [8.564, 7.292, 1.796], [3.359, 5.717, 0.107], [8.872, 10.241, 4.267]]}}, "run_times": ["melt and quench on the learned potential PET-MAD-S 1.6 (with VASP's single points, to correct its pressure), 6 runs (99 to 102 atoms): 4,154 to 8,213 s each on 4 vCPUs (AMD EPYC, Intel Xeon).", "r²SCAN+rVV10 relaxation in VASP, 6 runs (99 to 102 atoms): 336 to 655 s each on 16 vCPUs (AMD EPYC, Intel Xeon).", "r²SCAN response to a field in VASP, 4 runs (99 to 102 atoms): 1,469 to 3,543 s each on 16 vCPUs (AMD EPYC).", "r²SCAN+rVV10 force constants in VASP, 4 runs (99 to 102 atoms): 795 to 842 s each on 16 vCPUs (AMD EPYC, Intel Xeon).", "r²SCAN+rVV10 elastic constants in VASP, 6 runs (99 to 102 atoms): 792 to 2,202 s each on 16 vCPUs (AMD EPYC, Intel Xeon).", "HSE06 levels in VASP, 4 runs (99 to 102 atoms): 155 to 380 s each on 16 vCPUs (AMD EPYC).", "r²SCAN optical spectrum in VASP, 4 runs (99 to 102 atoms): 543 to 980 s each on 16 vCPUs (AMD EPYC, Intel Xeon)."]}